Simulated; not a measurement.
{"material": "amorphous Ge₀.₆Mg₀.₄O₁.₃₇N₀.₁₅ on SiGe₃", "family": "amorphous insulators on silicon, germanium and other cubic channels", "design": {"channel": "SiGe3", "host": "Ge", "guest": "Mg", "share": 0.4, "nitrogen": 0.1}, "what": "one periodic stack of amorphous Ge₀.₆Mg₀.₄O₁.₃₇N₀.₁₅ and SiGe₃(001), with two interfaces", "formula": "Mg23Ge98N10O92Si24", "method": "A stack is periodic, with two abrupt interfaces on SiGe₃(001), and has no native oxide, interlayer, hydrogen or fixed charge. The insulator has just enough extra anions to take the electrons of the faces' cut bonds. The channel is an unstrained, ordered cell of eight atoms, and not a random alloy. The insulator was melted and quenched between the faces by the learned potential PET-MAD, with every mass set to 25 u, under restraints that keep the channel whole, its back bonds free of anions, the anions apart and the film unpolarised. Then r²SCAN relaxed it for up to about eight steps at one k-point, with the channel's inner planes held, and lined up the two sides by the potentials at their atoms. The insulator's edges are medians over 6 cells of the glass alone, which PET-MAD quenched and r²SCAN relaxed. They are from PBE0 with 1/ε∞ of exact exchange, in one snapshot of PET-MAD's zero-point and 300 K vibrations. The channel's edges are HSE06's at r²SCAN's lattice, with the valence edge raised as spin–orbit coupling raises r²SCAN's. The code is our DFT code, but for the channel's lattice and spin–orbit shift and the glass's ε∞, which are VASP's.", "check_against_measurements": {"summary": "This method failed its check, against internal photoemission from one group on 12 channels and photoemission from seven groups on silicon. Between channels, a change in the insulator's conduction edge over the channel's valence edge was 0.68 eV off (root mean square), where 0.5 was allowed and predicting no change gives 0.70. A change of insulator was 0.69 eV off for electrons, against 0.64, and 0.87 for holes, against 0.92. Without silica, both were about twice as far off as predicting no change. Against internal photoemission, the conduction edges of insulators other than silica lay 0.5 eV too low on silicon, on average, and 0.5 eV too high on germanium. Barriers for holes were 0.7 eV too high on average, and Al₂O₃'s and HfO₂'s on silicon 0.9 to 2.3 eV too high. Nine of the alloy channels weren't compared, SiGe among them. The channel's gap, which the barrier for electrons subtracts, is unchecked, as are the density, the permittivity and the bonds.", "properties": {}}, "caveats": ["The potential feels no long-range field, and it sets where the ions near the interface end up, and so the interface's dipole. Melting eight pairs again in r²SCAN moved their mean barriers by up to 0.7 eV, and the standard errors leave that out.", "A stack has a gap if r²SCAN gives it over 0.3 eV at its one k-point. The others are averaged in, and the mean is unsound if they are the majority.", "By our own rule, a cell is partly crystallised if its cations' strongest Bragg peak is over half a perfect crystal's. Glassy ones have 0.15 to 0.4 of it, and some lie between.", "The hybrid's gaps of these glasses can miss those of real films by about 2 eV either way. Silica's is 9.9 eV against a measured 8.9 (Afanas'ev and Stesmans, 2000)."], "this_stack": {"electron_barrier_ev": 1.007, "hole_barrier_ev": 3.672, "r2scan_gap_at_one_k_point_ev": 0.04}, "mean_of_all_stacks": {"electron_barrier_ev": 1.176, "hole_barrier_ev": 3.507, "percent_with_a_gap": 50.0}, "partly_crystallised": false, "strongest_bragg_peak_of_the_cations": 0.23, "mean_atom_of_the_channel_faces": {"bonds_to_insulator_anions": 2.125, "bonds_to_insulator_cations": 0.125, "bonds_along_the_face": 0.0, "share_with_under_four_bonds": 0.0}, "largest_force_left_ev_angstrom": 0.085, "quench_ps": 14.4, "structure_from_learned_potential": {"lattice_angstrom": [[11.229, 0.0, 0.0], [0.0, 11.229, 0.0], [0.0, 0.0, 33.942]], "sites_fractional": [["Ge", 0.9702, 0.9785, 0.4115], ["Ge", 0.2659, 0.2674, 0.4053], ["Ge", 0.9838, 0.4541, 0.415], ["Ge", 0.2905, 0.7751, 0.4178], ["Ge", 0.5032, 0.9723, 0.4088], ["Ge", 0.7479, 0.2552, 0.4131], ["Ge", 0.4841, 0.4697, 0.4199], ["Ge", 0.7673, 0.7647, 0.414], ["Ge", 0.381, 0.1163, 0.3707], ["Ge", 0.377, 0.6167, 0.3759], ["Ge", 0.8589, 0.1141, 0.3694], ["Ge", 0.8763, 0.6138, 0.3764], ["Si", 0.1208, 0.372, 0.3668], ["Si", 0.1342, 0.8782, 0.3769], ["Si", 0.6264, 0.381, 0.3725], ["Si", 0.6287, 0.8581, 0.3673], ["Si", 0.2474, 0.9976, 0.332], ["Si", 0.2486, 0.5013, 0.3317], ["Si", 0.7409, 0.9918, 0.3289], ["Si", 0.7493, 0.5009, 0.332], ["Ge", 0.9931, 0.2424, 0.3303], ["Ge", 0.0062, 0.7479, 0.3352], ["Ge", 0.5044, 0.2517, 0.3316], ["Ge", 0.4949, 0.74, 0.3306], ["Ge", 0.1264, 0.1236, 0.2895], ["Ge", 0.3736, 0.3764, 0.2895], ["Ge", 0.1264, 0.6236, 0.2895], ["Ge", 0.3736, 0.8764, 0.2895], ["Ge", 0.6264, 0.1236, 0.2895], ["Ge", 0.8736, 0.3764, 0.2895], ["Ge", 0.6264, 0.6236, 0.2895], ["Ge", 0.8736, 0.8764, 0.2895], ["Ge", 0.0014, 0.9986, 0.2472], ["Ge", 0.2486, 0.2514, 0.2472], ["Ge", 0.0014, 0.4986, 0.2472], ["Ge", 0.2486, 0.7514, 0.2472], ["Ge", 0.5014, 0.9986, 0.2472], ["Ge", 0.7486, 0.2514, 0.2472], ["Ge", 0.5014, 0.4986, 0.2472], ["Ge", 0.7486, 0.7514, 0.2472], ["Ge", 0.3736, 0.1236, 0.2059], ["Ge", 0.3736, 0.6236, 0.2059], ["Ge", 0.8736, 0.1236, 0.2059], ["Ge", 0.8736, 0.6236, 0.2059], ["Si", 0.1264, 0.3764, 0.2058], ["Si", 0.1264, 0.8764, 0.2058], ["Si", 0.6264, 0.3764, 0.2058], ["Si", 0.6264, 0.8764, 0.2058], ["Si", 0.2486, 0.9986, 0.1654], ["Si", 0.2486, 0.4986, 0.1654], ["Si", 0.7486, 0.9986, 0.1654], ["Si", 0.7486, 0.4986, 0.1654], ["Ge", 0.0014, 0.2514, 0.1654], ["Ge", 0.0014, 0.7514, 0.1654], ["Ge", 0.5014, 0.2514, 0.1654], ["Ge", 0.5014, 0.7514, 0.1654], ["Ge", 0.1264, 0.1236, 0.1241], ["Ge", 0.3736, 0.3764, 0.1241], ["Ge", 0.1264, 0.6236, 0.1241], ["Ge", 0.3736, 0.8764, 0.1241], ["Ge", 0.6264, 0.1236, 0.1241], ["Ge", 0.8736, 0.3764, 0.1241], ["Ge", 0.6264, 0.6236, 0.1241], ["Ge", 0.8736, 0.8764, 0.1241], ["Ge", 0.0025, 0.0056, 0.0789], ["Ge", 0.2432, 0.2526, 0.0798], ["Ge", 0.0007, 0.5026, 0.0827], ["Ge", 0.2475, 0.7543, 0.0804], ["Ge", 0.5011, 0.9952, 0.0792], ["Ge", 0.7493, 0.2462, 0.0799], ["Ge", 0.5011, 0.4972, 0.0823], ["Ge", 0.739, 0.7585, 0.0848], ["Ge", 0.368, 0.1193, 0.0388], ["Ge", 0.3749, 0.6201, 0.0406], ["Ge", 0.8717, 0.1299, 0.0325], ["Ge", 0.8597, 0.6268, 0.0479], ["Si", 0.123, 0.3878, 0.0389], ["Si", 0.139, 0.8915, 0.0384], ["Si", 0.6231, 0.3722, 0.0413], ["Si", 0.6344, 0.8753, 0.0384], ["Si", 0.2639, 0.0409, 0.9801], ["Si", 0.2791, 0.4756, 0.9991], ["Si", 0.8144, 0.9862, 0.9801], ["Si", 0.7399, 0.5067, 0.0053], ["Ge", 0.9587, 0.3225, 0.9942], ["Ge", 0.9817, 0.7659, 0.0125], ["Ge", 0.4864, 0.2614, 0.9975], ["Ge", 0.5319, 0.7136, 0.9999], ["Ge", 0.5907, 0.1251, 0.4845], ["O", 0.1474, 0.9972, 0.6243], ["Ge", 0.5114, 0.7357, 0.6234], ["O", 0.4556, 0.2626, 0.7118], ["O", 0.3993, 0.8488, 0.8736], ["Ge", 0.3819, 0.6196, 0.751], ["Mg", 0.3439, 0.8167, 0.9283], ["O", 0.5744, 0.8971, 0.7367], ["N", 0.8592, 0.8803, 0.4319], ["Ge", 0.242, 0.6378, 0.8276], ["Mg", 0.2674, 0.0594, 0.7681], ["Ge", 0.5458, 0.9653, 0.7825], ["Ge", 0.3969, 0.3519, 0.7496], ["O", 0.4767, 0.2313, 0.8469], ["Ge", 0.3318, 0.2261, 0.8312], ["O", 0.4808, 0.4513, 0.8971], ["O", 0.6175, 0.7244, 0.881], ["N", 0.5213, 0.0563, 0.6682], ["O", 0.0774, 0.8598, 0.562], ["O", 0.6517, 0.7102, 0.6018], ["Ge", 0.8311, 0.8281, 0.8019], ["O", 0.1829, 0.7592, 0.9241], ["O", 0.5385, 0.5175, 0.4661], ["O", 0.3865, 0.3855, 0.9877], ["O", 0.3134, 0.8741, 0.5226], ["O", 0.0558, 0.4422, 0.5542], ["Ge", 0.1106, 0.2948, 0.546], ["O", 0.2153, 0.6398, 0.5358], ["O", 0.6689, 0.5511, 0.8213], ["Ge", 0.9697, 0.8055, 0.527], ["Mg", 0.5633, 0.2886, 0.895], ["Mg", 0.4732, 0.4573, 0.6119], ["O", 0.2405, 0.3474, 0.5181], ["Mg", 0.2851, 0.913, 0.8348], ["Mg", 0.0767, 0.0719, 0.8465], ["O", 0.2106, 0.2084, 0.4521], ["Mg", 0.6477, 0.742, 0.7159], ["O", 0.6345, 0.4519, 0.6031], ["O", 0.6119, 0.1024, 0.7715], ["Mg", 0.6467, 0.0562, 0.7129], ["Ge", 0.856, 0.3631, 0.7538], ["O", 0.5469, 0.6135, 0.7453], ["Ge", 0.1479, 0.2589, 0.9339], ["O", 0.0763, 0.8304, 0.4881], ["O", 0.7801, 0.3046, 0.7951], ["O", 0.6716, 0.9862, 0.9692], ["O", 0.7562, 0.4811, 0.7427], ["O", 0.38, 0.6408, 0.8037], ["Mg", 0.3082, 0.9287, 0.5819], ["O", 0.6795, 0.0054, 0.6031], ["Ge", 0.33, 0.437, 0.885], ["Ge", 0.0931, 0.8503, 0.6138], ["Mg", 0.4169, 0.8717, 0.705], ["O", 0.1257, 0.9835, 0.7947], ["Ge", 0.7009, 0.5721, 0.5828], ["N", 0.784, 0.7302, 0.7645], ["O", 0.8333, 0.268, 0.7138], ["O", 0.477, 0.7245, 0.9509], ["O", 0.9984, 0.8494, 0.7323], ["Mg", 0.2444, 0.6365, 0.5939], ["O", 0.2196, 0.1788, 0.9726], ["O", 0.4672, 0.8755, 0.6023], ["O", 0.8504, 0.7368, 0.8468], ["O", 0.3986, 0.0877, 0.5924], ["O", 0.0287, 0.9308, 0.882], ["O", 0.6474, 0.2519, 0.4529], ["Ge", 0.45, 0.8726, 0.4932], ["Ge", 0.6338, 0.5122, 0.773], ["Ge", 0.7347, 0.6344, 0.8591], ["O", 0.252, 0.0989, 0.8414], ["Mg", 0.8249, 0.9462, 0.6377], ["Mg", 0.1124, 0.5242, 0.7437], ["O", 0.7067, 0.2526, 0.8638], ["O", 0.9335, 0.1448, 0.8307], ["O", 0.8985, 0.0466, 0.9454], ["O", 0.8882, 0.3272, 0.4284], ["O", 0.5257, 0.7665, 0.6729], ["Ge", 0.5314, 0.0175, 0.6174], ["N", 0.9604, 0.6455, 0.5269], ["O", 0.3882, 0.9831, 0.956], ["O", 0.0218, 0.5976, 0.903], ["O", 0.9698, 0.0778, 0.4518], ["Ge", 0.208, 0.7657, 0.5061], ["O", 0.8004, 0.7326, 0.6849], ["O", 0.8529, 0.9051, 0.5264], ["Ge", 0.0479, 0.1172, 0.6171], ["O", 0.536, 0.3837, 0.7773], ["N", 0.1525, 0.2092, 0.5886], ["O", 0.1789, 0.7746, 0.8377], ["N", 0.0205, 0.3436, 0.9456], ["O", 0.5273, 0.991, 0.5117], ["Mg", 0.0697, 0.4145, 0.8216], ["Ge", 0.544, 0.0474, 0.9439], ["Mg", 0.1051, 0.5326, 0.5044], ["O", 0.6907, 0.5732, 0.5308], ["O", 0.3969, 0.9658, 0.7944], ["O", 0.5063, 0.7341, 0.5087], ["O", 0.8041, 0.0369, 0.6876], ["O", 0.6115, 0.0302, 0.4411], ["N", 0.4063, 0.8761, 0.4401], ["Ge", 0.0381, 0.0115, 0.9251], ["Ge", 0.9938, 0.9605, 0.7687], ["N", 0.5357, 0.2049, 0.9489], ["Ge", 0.3943, 0.1353, 0.6876], ["Ge", 0.3301, 0.2841, 0.4809], ["O", 0.9934, 0.0959, 0.742], ["Mg", 0.6143, 0.2406, 0.8089], ["O", 0.2387, 0.7965, 0.6144], ["Mg", 0.933, 0.6533, 0.6515], ["O", 0.0019, 0.3969, 0.7661], ["Ge", 0.8979, 0.7265, 0.7261], ["O", 0.2693, 0.5765, 0.8758], ["O", 0.938, 0.3836, 0.8582], ["O", 0.6225, 0.8888, 0.822], ["Mg", 0.5755, 0.5922, 0.9229], ["Ge", 0.3061, 0.2161, 0.607], ["O", 0.063, 0.4405, 0.4588], ["Ge", 0.5515, 0.8638, 0.8689], ["O", 0.8717, 0.8534, 0.9847], ["O", 0.3276, 0.7434, 0.729], ["O", 0.036, 0.6439, 0.9837], ["O", 0.327, 0.026, 0.7166], ["O", 0.9957, 0.6133, 0.7098], ["O", 0.583, 0.9913, 0.897], ["O", 0.7271, 0.1087, 0.5096], ["O", 0.326, 0.2316, 0.7779], ["O", 0.0938, 0.1434, 0.9025], ["O", 0.1331, 0.5615, 0.8013], ["Ge", 0.9831, 0.5736, 0.5729], ["O", 0.7494, 0.543, 0.8997], ["O", 0.262, 0.3668, 0.8401], ["Mg", 0.0231, 0.2391, 0.464], ["O", 0.0743, 0.6151, 0.6127], ["O", 0.7041, 0.7052, 0.4576], ["O", 0.2507, 0.6953, 0.4609], ["O", 0.2854, 0.1982, 0.6577], ["O", 0.3633, 0.3496, 0.5948], ["O", 0.6431, 0.5918, 0.9806], ["O", 0.0076, 0.2227, 0.5191], ["O", 0.4508, 0.2016, 0.4974], ["O", 0.9584, 0.8251, 0.6366], ["O", 0.9128, 0.0618, 0.6003], ["Ge", 0.8474, 0.2644, 0.8427], ["Ge", 0.9143, 0.1408, 0.6999], ["Mg", 0.8284, 0.997, 0.4779], ["O", 0.4142, 0.6188, 0.611], ["Mg", 0.0539, 0.7597, 0.878], ["Mg", 0.9106, 0.4616, 0.9119], ["O", 0.8335, 0.4293, 0.9779], ["O", 0.2774, 0.3173, 0.913], ["O", 0.1542, 0.9681, 0.9574], ["O", 0.2351, 0.5273, 0.9561], ["Ge", 0.6128, 0.6329, 0.4911], ["N", 0.3642, 0.3678, 0.4351], ["Ge", 0.1226, 0.6283, 0.9413], ["N", 0.3078, 0.4795, 0.7387], ["O", 0.8505, 0.567, 0.6021], ["O", 0.0138, 0.1832, 0.6631], ["Mg", 0.789, 0.0422, 0.5586]]}, "structure_after_r2scan": {"lattice_angstrom": [[11.229, 0.0, 0.0], [0.0, 11.229, 0.0], [0.0, 0.0, 33.942]], "sites_fractional": [["Ge", 0.9732, 0.985, 0.4118], ["Ge", 0.2663, 0.2722, 0.4053], ["Ge", 0.9863, 0.4614, 0.4145], ["Ge", 0.2899, 0.7817, 0.4179], ["Ge", 0.5004, 0.98, 0.4082], ["Ge", 0.751, 0.2659, 0.413], ["Ge", 0.4851, 0.4772, 0.4188], ["Ge", 0.7668, 0.7771, 0.4126], ["Ge", 0.3789, 0.1215, 0.3704], ["Ge", 0.3767, 0.6232, 0.3758], ["Ge", 0.8597, 0.1198, 0.37], ["Ge", 0.875, 0.6201, 0.3771], ["Si", 0.1211, 0.3759, 0.3668], ["Si", 0.1349, 0.8828, 0.3769], ["Si", 0.6274, 0.3861, 0.3721], ["Si", 0.6279, 0.8675, 0.3667], ["Si", 0.2485, 0.9996, 0.3314], ["Si", 0.2504, 0.5034, 0.3315], ["Si", 0.7443, 0.9965, 0.3287], ["Si", 0.7514, 0.5041, 0.3318], ["Ge", 0.9947, 0.2448, 0.3301], ["Ge", 0.0071, 0.7505, 0.3353], ["Ge", 0.506, 0.2543, 0.3315], ["Ge", 0.4978, 0.7436, 0.3303], ["Ge", 0.1264, 0.1236, 0.2895], ["Ge", 0.3736, 0.3764, 0.2895], ["Ge", 0.1264, 0.6236, 0.2895], ["Ge", 0.3736, 0.8764, 0.2895], ["Ge", 0.6264, 0.1236, 0.2895], ["Ge", 0.8736, 0.3764, 0.2895], ["Ge", 0.6264, 0.6236, 0.2895], ["Ge", 0.8736, 0.8764, 0.2895], ["Ge", 0.0014, 0.9986, 0.2472], ["Ge", 0.2486, 0.2514, 0.2472], ["Ge", 0.0014, 0.4986, 0.2472], ["Ge", 0.2486, 0.7514, 0.2472], ["Ge", 0.5014, 0.9986, 0.2472], ["Ge", 0.7486, 0.2514, 0.2472], ["Ge", 0.5014, 0.4986, 0.2472], ["Ge", 0.7486, 0.7514, 0.2472], ["Ge", 0.3736, 0.1236, 0.2059], ["Ge", 0.3736, 0.6236, 0.2059], ["Ge", 0.8736, 0.1236, 0.2059], ["Ge", 0.8736, 0.6236, 0.2059], ["Si", 0.1264, 0.3764, 0.2058], ["Si", 0.1264, 0.8764, 0.2058], ["Si", 0.6264, 0.3764, 0.2058], ["Si", 0.6264, 0.8764, 0.2058], ["Si", 0.2486, 0.9986, 0.1654], ["Si", 0.2486, 0.4986, 0.1654], ["Si", 0.7486, 0.9986, 0.1654], ["Si", 0.7486, 0.4986, 0.1654], ["Ge", 0.0014, 0.2514, 0.1654], ["Ge", 0.0014, 0.7514, 0.1654], ["Ge", 0.5014, 0.2514, 0.1654], ["Ge", 0.5014, 0.7514, 0.1654], ["Ge", 0.1264, 0.1236, 0.1241], ["Ge", 0.3736, 0.3764, 0.1241], ["Ge", 0.1264, 0.6236, 0.1241], ["Ge", 0.3736, 0.8764, 0.1241], ["Ge", 0.6264, 0.1236, 0.1241], ["Ge", 0.8736, 0.3764, 0.1241], ["Ge", 0.6264, 0.6236, 0.1241], ["Ge", 0.8736, 0.8764, 0.1241], ["Ge", 0.0047, 0.0054, 0.0788], ["Ge", 0.245, 0.2511, 0.0799], ["Ge", 0.0033, 0.5009, 0.0832], ["Ge", 0.2475, 0.7556, 0.0806], ["Ge", 0.5003, 0.9975, 0.0799], ["Ge", 0.7508, 0.2448, 0.0803], ["Ge", 0.5017, 0.4967, 0.0826], ["Ge", 0.7433, 0.7556, 0.085], ["Ge", 0.3743, 0.1238, 0.0382], ["Ge", 0.3753, 0.6206, 0.041], ["Ge", 0.8766, 0.1317, 0.0327], ["Ge", 0.8655, 0.626, 0.0476], ["Si", 0.1256, 0.3872, 0.0387], ["Si", 0.1446, 0.8954, 0.0375], ["Si", 0.6268, 0.3735, 0.042], ["Si", 0.6278, 0.8687, 0.0406], ["Si", 0.2677, 0.0418, 0.9824], ["Si", 0.2827, 0.4752, 0.9997], ["Si", 0.8217, 0.9886, 0.9814], ["Si", 0.7442, 0.5063, 0.0064], ["Ge", 0.9636, 0.3226, 0.994], ["Ge", 0.9878, 0.7683, 0.0137], ["Ge", 0.4933, 0.2645, 0.998], ["Ge", 0.5346, 0.7103, 0.0001], ["Ge", 0.593, 0.1365, 0.4831], ["O", 0.1457, 0.0046, 0.6216], ["Ge", 0.5133, 0.7415, 0.6204], ["O", 0.4605, 0.2566, 0.7121], ["O", 0.407, 0.8548, 0.8751], ["Ge", 0.3857, 0.6188, 0.7494], ["Mg", 0.3499, 0.8218, 0.9299], ["O", 0.574, 0.8963, 0.7356], ["N", 0.8622, 0.8871, 0.4328], ["Ge", 0.2493, 0.6368, 0.8264], ["Mg", 0.2677, 0.0571, 0.7692], ["Ge", 0.5484, 0.9629, 0.7817], ["Ge", 0.402, 0.3511, 0.7486], ["O", 0.48, 0.2287, 0.8467], ["Ge", 0.3355, 0.2262, 0.8304], ["O", 0.4842, 0.4508, 0.8973], ["O", 0.6175, 0.7233, 0.8806], ["N", 0.5135, 0.0512, 0.6675], ["O", 0.0806, 0.8648, 0.5625], ["O", 0.6543, 0.7184, 0.5992], ["Ge", 0.8216, 0.8284, 0.8016], ["O", 0.192, 0.7574, 0.9243], ["O", 0.536, 0.526, 0.4657], ["O", 0.3902, 0.3859, 0.9884], ["O", 0.3146, 0.8868, 0.5226], ["O", 0.0662, 0.457, 0.5536], ["Ge", 0.1136, 0.3074, 0.5455], ["O", 0.2216, 0.6527, 0.536], ["O", 0.6673, 0.5478, 0.8215], ["Ge", 0.9742, 0.8184, 0.5254], ["Mg", 0.5675, 0.2883, 0.8949], ["Mg", 0.4758, 0.4662, 0.6015], ["O", 0.245, 0.3584, 0.5177], ["Mg", 0.2934, 0.9134, 0.8363], ["Mg", 0.0786, 0.0707, 0.8457], ["O", 0.2149, 0.2144, 0.4531], ["Mg", 0.6456, 0.742, 0.7136], ["O", 0.6377, 0.4596, 0.5946], ["O", 0.6133, 0.1009, 0.7712], ["Mg", 0.6402, 0.0581, 0.7116], ["Ge", 0.86, 0.3639, 0.7531], ["O", 0.5501, 0.6126, 0.7436], ["Ge", 0.1515, 0.2587, 0.9341], ["O", 0.0828, 0.8508, 0.488], ["O", 0.7846, 0.3021, 0.7938], ["O", 0.6772, 0.9868, 0.9718], ["O", 0.7621, 0.4844, 0.7433], ["O", 0.3865, 0.6401, 0.8023], ["Mg", 0.3018, 0.9356, 0.5818], ["O", 0.6755, 0.0145, 0.6021], ["Ge", 0.3336, 0.4362, 0.885], ["Ge", 0.0918, 0.8546, 0.6142], ["Mg", 0.4153, 0.8729, 0.7024], ["O", 0.119, 0.9835, 0.7933], ["Ge", 0.7051, 0.584, 0.5775], ["N", 0.7799, 0.7286, 0.764], ["O", 0.8365, 0.2764, 0.7113], ["O", 0.4818, 0.7245, 0.9511], ["O", 0.9931, 0.8482, 0.7317], ["Mg", 0.2447, 0.6475, 0.594], ["O", 0.2193, 0.1792, 0.9736], ["O", 0.4647, 0.8806, 0.6002], ["O", 0.8439, 0.741, 0.8461], ["O", 0.3933, 0.0933, 0.5926], ["O", 0.0371, 0.9298, 0.8817], ["O", 0.6512, 0.2644, 0.453], ["Ge", 0.4503, 0.883, 0.4928], ["Ge", 0.6372, 0.5143, 0.7723], ["Ge", 0.7339, 0.6331, 0.8587], ["O", 0.2541, 0.0975, 0.8382], ["Mg", 0.8215, 0.9574, 0.6351], ["Mg", 0.1164, 0.524, 0.7426], ["O", 0.7092, 0.2554, 0.8627], ["O", 0.9365, 0.1469, 0.8319], ["O", 0.9066, 0.0428, 0.9456], ["O", 0.8911, 0.3358, 0.4287], ["O", 0.5268, 0.7689, 0.6703], ["Ge", 0.5266, 0.0217, 0.616], ["N", 0.9685, 0.6586, 0.5235], ["O", 0.3964, 0.9849, 0.9577], ["O", 0.0279, 0.5995, 0.9031], ["O", 0.9749, 0.0867, 0.4516], ["Ge", 0.2105, 0.7777, 0.5059], ["O", 0.7991, 0.7263, 0.6842], ["O", 0.8577, 0.9184, 0.5267], ["Ge", 0.0458, 0.1247, 0.6158], ["O", 0.5407, 0.384, 0.7763], ["N", 0.1492, 0.2228, 0.5894], ["O", 0.1892, 0.775, 0.8371], ["N", 0.0244, 0.3451, 0.9451], ["O", 0.5305, 0.0007, 0.5104], ["Mg", 0.0733, 0.4163, 0.821], ["Ge", 0.5501, 0.0485, 0.9457], ["Mg", 0.1208, 0.5419, 0.5022], ["O", 0.7004, 0.5947, 0.5257], ["O", 0.4005, 0.962, 0.7945], ["O", 0.5008, 0.7425, 0.5095], ["O", 0.7964, 0.0418, 0.6858], ["O", 0.6081, 0.0447, 0.4392], ["N", 0.4043, 0.8847, 0.4402], ["Ge", 0.0463, 0.0113, 0.9248], ["Ge", 0.987, 0.9587, 0.7679], ["N", 0.5436, 0.2066, 0.9494], ["Ge", 0.3903, 0.1347, 0.6873], ["Ge", 0.3342, 0.2928, 0.4804], ["O", 0.9715, 0.0966, 0.7439], ["Mg", 0.618, 0.2408, 0.8083], ["O", 0.2388, 0.8043, 0.6177], ["Mg", 0.929, 0.6605, 0.6488], ["O", 0.0061, 0.3966, 0.7657], ["Ge", 0.8949, 0.7219, 0.7256], ["O", 0.2739, 0.5755, 0.8746], ["O", 0.9397, 0.3885, 0.8571], ["O", 0.6303, 0.8898, 0.8218], ["Mg", 0.5784, 0.5918, 0.9234], ["Ge", 0.3026, 0.2219, 0.6076], ["O", 0.0686, 0.4487, 0.458], ["Ge", 0.5593, 0.8664, 0.8698], ["O", 0.8724, 0.8541, 0.9874], ["O", 0.3311, 0.7427, 0.7277], ["O", 0.0406, 0.6474, 0.9836], ["O", 0.3239, 0.0263, 0.717], ["O", 0.9968, 0.6128, 0.7096], ["O", 0.5948, 0.9903, 0.8989], ["O", 0.729, 0.1185, 0.5083], ["O", 0.3298, 0.2322, 0.7773], ["O", 0.1006, 0.1432, 0.9018], ["O", 0.1386, 0.5622, 0.8004], ["Ge", 0.9871, 0.5871, 0.5695], ["O", 0.7523, 0.5438, 0.8996], ["O", 0.2656, 0.3657, 0.8401], ["Mg", 0.0265, 0.2486, 0.4636], ["O", 0.0722, 0.6307, 0.611], ["O", 0.6774, 0.7322, 0.4531], ["O", 0.2489, 0.7017, 0.4612], ["O", 0.283, 0.2041, 0.6585], ["O", 0.3628, 0.3531, 0.595], ["O", 0.6463, 0.5908, 0.9814], ["O", 0.0099, 0.2353, 0.519], ["O", 0.456, 0.2145, 0.4981], ["O", 0.9549, 0.8359, 0.6367], ["O", 0.9083, 0.075, 0.5995], ["Ge", 0.8503, 0.2675, 0.8421], ["Ge", 0.9082, 0.1424, 0.699], ["Mg", 0.8334, 0.0084, 0.4777], ["O", 0.416, 0.6258, 0.6075], ["Mg", 0.0696, 0.7604, 0.8788], ["Mg", 0.9152, 0.4638, 0.9117], ["O", 0.8371, 0.4288, 0.9787], ["O", 0.2813, 0.3175, 0.9133], ["O", 0.1662, 0.968, 0.9551], ["O", 0.2405, 0.527, 0.9564], ["Ge", 0.607, 0.6471, 0.4885], ["N", 0.3663, 0.3737, 0.4342], ["Ge", 0.1281, 0.6283, 0.9419], ["N", 0.3125, 0.4782, 0.7377], ["O", 0.8524, 0.5778, 0.5979], ["O", 0.0166, 0.1769, 0.6644], ["Mg", 0.7854, 0.0536, 0.5575]]}, "definitions": "The barrier for holes is the channel's valence edge less the insulator's, and that for electrons is the insulator's conduction edge less the channel's. By our own rule, the glass's valence edge passes over one filled level for every 20 anions, which in oxides usually puts it 0.2 to 0.7 eV under the highest, and with nitrogen can put it further. Its conduction edge passes over up to as many empty levels that are spread over fewer than ten atoms.", "run_times": ["r²SCAN and HSE06 on the channel's crystal in our DFT code (8 atoms): 227 s on 16 vCPUs (AMD EPYC).", "melt, quench and vibrations of the glass with PET-MAD, 6 runs (121 atoms): 3,193 to 3,471 s each on 4 vCPUs (AMD EPYC).", "r²SCAN relaxation of the glass in our DFT code, 6 runs (121 atoms): 292 to 993 s each on 16 vCPUs (AMD EPYC, Intel Xeon).", "levels of the glass in our DFT code, once with HSE06 and twice with dielectric-dependent PBE0, 6 runs (121 atoms): 410 to 2,894 s each on 16 vCPUs (AMD EPYC, Intel Xeon).", "melt and quench of the insulator on the channel with PET-MAD, 10 runs (247 atoms): 771 to 1,704 s each on 16 vCPUs (AMD EPYC, Intel Xeon).", "r²SCAN relaxation of the stack in our DFT code, 10 runs (247 atoms): 193 to 1,068 s each on 16 vCPUs (Intel Xeon)."]}